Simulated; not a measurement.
{"formula": "Y3ZrO6", "space_group": "R-3", "property": "phonon spectrum", "method": {"name": "harmonic phonons by finite displacements in r²SCAN", "program": "Our DFT code for the forces and phonopy 4.13 for the interpolation, with our own scripts for the force constants and sums", "known_error": "In our tests of r²SCAN, 11 of 136 crystals with a measured structure had an imaginary mode, and in 7 crystals whose lowest mode was at 20i to 73i cm⁻¹, VASP's lay within 9 cm⁻¹ of it."}, "notes": ["The force constants are from frozen waves at 4 distinct wavevectors, on a superlattice that is at least 13 Å across.", "The zone's boundary is listed only where a wave doubles the cell.", "The dispersion's lines are in the reciprocal axes of the conventional cell, and run from Γ up to the wave that doubles the primitive cell. A point with * is interpolated, which is least sure for the lowest branches, and can make a real mode imaginary. Without the LO–TO splitting, its longitudinal modes may be too low at ζ = 0, and any interpolated point is less sure.", "A negative frequency is an imaginary one.", "Wavevectors q are in the reciprocal axes of the conventional cell."], "caution": "Some of these results are doubtful; see the notes after them.", "structure": {"cell": {"a": 9.476, "c": 11.17}, "sites": [["Y", "18f", 0.0368, 0.256, 0.2166], ["Zr", "3a", 0, 0, 0], ["Zr", "3b", 0, 0, 0.5], ["O", "18f", 0.0289, 0.2278, 0.4151], ["O", "18f", 0.032, 0.1871, 0.8849]], "relaxed_in": "r²SCAN", "starting_structure": "a calculated one from the Alexandria database"}, "values": {"has_imaginary_modes": true, "most_imaginary_frequency_cm-1": -224, "most_imaginary_at": "q = (0, 1/2, 1)", "highest_frequency_cm-1": 703, "optical_frequencies_at_gamma_cm-1": [-174, 104, 104, 123, 134, 134, 139, 139, 150, 163, 174, 197, 197, 231, 231, 238, 238, 251, 251, 258, 261, 274, 275, 275, 296, 296, 308, 308, 316, 325, 325, 326, 335, 337, 364, 364, 369, 369, 369, 375, 375, 384, 418, 440, 440, 440, 467, 467, 492, 492, 518, 533, 561, 561, 585, 585, 699], "frequencies_at_zone_boundary_cm-1": {"q = (0, 1/2, 1)": [-224, 83, 102, 107, 115, 116, 120, 134, 139, 139, 152, 158, 178, 182, 188, 191, 208, 212, 215, 218, 222, 231, 252, 254, 264, 278, 286, 288, 296, 299, 303, 316, 326, 329, 331, 342, 356, 357, 360, 370, 375, 387, 393, 411, 417, 432, 434, 451, 451, 469, 473, 494, 517, 523, 537, 568, 574, 582, 593, 700], "q = (0, 0, 3/2)": [-210, 101, 101, 101, 101, 113, 123, 123, 139, 148, 148, 151, 174, 189, 189, 194, 194, 208, 237, 240, 240, 246, 246, 255, 263, 281, 281, 286, 286, 304, 304, 307, 313, 328, 329, 329, 344, 344, 351, 351, 384, 384, 405, 405, 426, 436, 436, 452, 464, 481, 481, 487, 487, 517, 568, 568, 574, 574, 604, 697], "q = (1/2, 0, 1/2)": [-154, 73, 75, 82, 94, 117, 124, 136, 137, 150, 154, 164, 169, 178, 179, 180, 196, 209, 210, 232, 236, 249, 259, 267, 276, 277, 281, 288, 295, 302, 314, 317, 329, 329, 336, 337, 350, 360, 361, 367, 382, 383, 393, 395, 411, 412, 441, 445, 461, 469, 482, 491, 509, 522, 543, 555, 567, 585, 602, 698]}, "dispersion_cm-1": {"(ζ, 0, 0)": {"ζ = 0": [-174, 0, 0, 0, 104, 104, 123, 134, 134, 139, 139, 150, 163, 174, 197, 197, 231, 231, 238, 238, 251, 251, 258, 261, 274, 275, 275, 296, 296, 308, 308, 316, 325, 325, 326, 335, 337, 364, 364, 369, 369, 369, 375, 375, 384, 418, 440, 440, 440, 467, 467, 492, 492, 518, 533, 561, 561, 585, 585, 699], "ζ = 3/4*": [-209, 77, 90, 103, 106, 112, 126, 136, 144, 145, 156, 163, 168, 170, 179, 194, 199, 206, 211, 227, 238, 239, 241, 256, 261, 276, 282, 288, 293, 301, 308, 315, 321, 328, 329, 338, 351, 359, 363, 374, 379, 391, 400, 413, 421, 427, 432, 450, 456, 468, 478, 490, 507, 516, 556, 563, 570, 584, 592, 700], "ζ = 3/2": [-224, 83, 102, 107, 115, 116, 120, 134, 139, 139, 152, 158, 178, 182, 188, 191, 208, 212, 215, 218, 222, 231, 252, 254, 264, 278, 286, 288, 296, 299, 303, 316, 326, 329, 331, 342, 356, 357, 360, 370, 375, 387, 393, 411, 417, 432, 434, 451, 451, 469, 473, 494, 517, 523, 537, 568, 574, 582, 593, 700]}, "(ζ, ζ, 0)": {"ζ = 0": [-174, 0, 0, 0, 104, 104, 123, 134, 134, 139, 139, 150, 163, 174, 197, 197, 231, 231, 238, 238, 251, 251, 258, 261, 274, 275, 275, 296, 296, 308, 308, 316, 325, 325, 326, 335, 337, 364, 364, 369, 369, 369, 375, 375, 384, 418, 440, 440, 440, 467, 467, 492, 492, 518, 533, 561, 561, 585, 585, 699], "ζ = 1/3*": [-201, 72, 84, 93, 112, 114, 116, 130, 136, 138, 151, 160, 165, 171, 181, 193, 202, 210, 220, 226, 237, 241, 250, 256, 263, 277, 279, 289, 290, 296, 307, 312, 320, 334, 337, 343, 352, 358, 364, 371, 377, 385, 398, 405, 409, 423, 433, 442, 463, 467, 480, 491, 509, 523, 542, 557, 562, 587, 593, 699], "ζ = 1/2": [-224, 83, 102, 107, 115, 116, 120, 134, 139, 139, 152, 158, 178, 182, 188, 191, 208, 212, 215, 218, 222, 231, 252, 254, 264, 278, 286, 288, 296, 299, 303, 316, 326, 329, 331, 342, 356, 357, 360, 370, 375, 387, 393, 411, 417, 432, 434, 451, 451, 469, 473, 494, 517, 523, 537, 568, 574, 582, 593, 700]}, "(0, 0, ζ)": {"ζ = 0": [-174, 0, 0, 0, 104, 104, 123, 134, 134, 139, 139, 150, 163, 174, 197, 197, 231, 231, 238, 238, 251, 251, 258, 261, 274, 275, 275, 296, 296, 308, 308, 316, 325, 325, 326, 335, 337, 364, 364, 369, 369, 369, 375, 375, 384, 418, 440, 440, 440, 467, 467, 492, 492, 518, 533, 561, 561, 585, 585, 699], "ζ = 3/4*": [-180, 60, 60, 114, 114, 133, 135, 135, 138, 141, 157, 157, 158, 174, 178, 178, 213, 213, 223, 226, 226, 246, 246, 246, 273, 273, 294, 294, 296, 314, 316, 316, 322, 335, 335, 339, 350, 350, 370, 375, 375, 393, 403, 403, 415, 443, 447, 447, 458, 460, 460, 494, 494, 518, 562, 562, 570, 587, 587, 703], "ζ = 9/8*": [-219, 86, 86, 109, 109, 123, 123, 133, 142, 154, 154, 159, 168, 179, 179, 197, 205, 205, 216, 229, 229, 244, 244, 244, 272, 272, 281, 291, 291, 302, 310, 310, 318, 324, 324, 333, 347, 347, 367, 367, 378, 396, 408, 408, 430, 438, 438, 439, 468, 468, 470, 493, 493, 517, 565, 565, 578, 578, 594, 699], "ζ = 3/2": [-210, 101, 101, 101, 101, 113, 123, 123, 139, 148, 148, 151, 174, 189, 189, 194, 194, 208, 237, 240, 240, 246, 246, 255, 263, 281, 281, 286, 286, 304, 304, 307, 313, 328, 329, 329, 344, 344, 351, 351, 384, 384, 405, 405, 426, 436, 436, 452, 464, 481, 481, 487, 487, 517, 568, 568, 574, 574, 604, 697]}}, "density_of_states": {"bin_width_cm-1": 40, "percent_of_modes": [0, 2, 7, 9, 8, 8, 9, 10, 10, 8, 6, 6, 5, 3, 5, 0, 0, 2], "percent_imaginary": 1.7}, "mean_frequency_cm-1": null, "zero_point_energy_meV_per_atom": null, "vibrational_entropy_J_per_K_mol_atoms": null, "isochoric_heat_capacity_J_per_K_mol_atoms": null}, "ground_state": {"method": "r²SCAN", "program": "our DFT code", "energy_above_hull_meV_per_atom": 88, "magnetic_order": "none"}, "notes_on_the_results": {"notes": ["With so small a gap the electrons are smeared by 0.15 eV, as a metal's are, which can put some of them across it.", "The band gap in r²SCAN is too small for Born charges, so the LO–TO splitting is left out near Γ, and the top of each band of modes may be too low. So may the highest frequency, and any gap between the bands may be too wide or not be real.", "There are imaginary modes at 4 of the 4 wavevectors that were calculated. The lowest calculated mode is 224i cm⁻¹ at q = (0, 1/2, 1). It has 38% of its kinetic energy on Zr, 37% on O and 25% on Y. Zr moves furthest. So the crystal would distort at 0 K, unless zero-point motion prevents it. Heat can make such a structure stable, which harmonic phonons can't show.", "The sums over the modes don't count as values, since they need every mode to be real. With every imaginary mode, which is 1.7% of all, taken as a real one of the same size, the sums over the zone give a mean frequency of 315 cm⁻¹, a zero-point energy of 58.6 meV per atom, and at 298 K an entropy of 20.5 and a heat capacity of 20.2 J/(K·mol of atoms). The lowest gap in the spectrum runs from 525 to 533 cm⁻¹.", "The remaining notes are on the crystal's structure and ground state.", "In r²SCAN, a gap as narrow as this crystal's is often half the real one, or less."]}, "run_times": {"this_property": ["Our DFT code, r²SCAN single point (20 atoms, 128 k-points): 22 s on 4 vCPUs (AMD EPYC).", "Our DFT code, r²SCAN single point, 95 runs: from 20 s (20 atoms, 128 k-points) to 1.8 min (40 atoms, 64 k-points) on 16 vCPUs, summing to 75 min.", "phonopy, phonon spectrum and thermal properties from given force constants (20 atoms): 3 s on 4 vCPUs (AMD EPYC).", "phonopy, phonon density of states from given force constants (20 atoms): 2 s on 4 vCPUs (AMD EPYC).", "phonopy, phonon dispersion from given force constants (20 atoms): 2 s on 4 vCPUs (AMD EPYC).", "Together these used 20 vCPU-hours."]}}